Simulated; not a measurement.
{"formula": "Ba2ZnS3", "space_group": "Pnma", "property": "spin–orbit splittings at the band edges", "method": {"name": "r²SCAN with spin–orbit coupling", "program": "dft", "known_error": "In our tests on 11 semiconductors with no atom heavier than tellurium, r²SCAN's split-off energies were typically 5% under the measured ones (in Carrier and Wei, arXiv:cond-mat/0403409), while its gaps are usually too narrow, and its spin splittings have had only one test against measurement (Sakano et al., arXiv:1205.3005)."}, "notes": ["The bands, and so the gap, were made self-consistent with spin–orbit coupling, with no atom moved.", "The crystal has an inversion, which with time reversal keeps every level twofold, so no band's spins are split.", "The remaining notes are on the crystal's structure and ground state.", "The gap in r²SCAN+rVV10 is typically 20 to 30% too narrow, by our tests."], "caution": "Some of these results are doubtful; see the notes after them.", "values": {"r²SCAN_gap_without_the_coupling_eV": 2.33, "r²SCAN_gap_with_the_coupling_eV": 2.31, "valence_top_at": "Γ", "conduction_bottom_at": "Γ", "valence_spin_splitting_meV": 0, "valence_spin_splitting_coefficient_α_eV_Å": 0, "conduction_spin_splitting_meV": 0, "conduction_spin_splitting_coefficient_α_eV_Å": 0}, "measured": ["Measured: band gap 3.18 eV (powder, optical absorption spectrum)."], "structure": {"cell": {"a": 12.023, "b": 4.188, "c": 12.596}, "sites": [["Ba", "4c", 0.0115, 0.25, 0.174], ["Ba", "4c", 0.1732, 0.25, 0.5185], ["Zn", "4c", 0.2551, 0.25, 0.8039], ["S", "4c", 0.1354, 0.25, 0.9473], ["S", "4c", 0.2761, 0.25, 0.2092], ["S", "4c", 0.4399, 0.25, 0.8601]], "relaxed_in": "r²SCAN+rVV10", "starting_structure": "a measured one from the Crystallography Open Database"}, "ground_state": {"method": "r²SCAN+rVV10", "program": "dft", "energy_above_hull_meV_per_atom": 0, "magnetic_order": "none"}, "notes_on_the_results": {"notes": ["Without the coupling, the valence edge at Γ has three levels within 195 meV. With it, the second pair of levels there lies 76 meV lower than the first, and the third 243 meV lower. The closest fit to one threefold level has a split-off energy of 120 meV. That doesn't count as a value, since without the coupling another level lies only 153 meV beyond them, and may be among those pairs.", "Without the coupling, the conduction edge isn't a threefold level that lies clear of the other bands, so it gets no split-off energy."]}, "run_times": {"this_property": ["r²SCAN single point (24 atoms, 20 k-points): 16 s on 4 vCPUs (AMD EPYC).", "r²SCAN single point (24 atoms, 81 k-points): 16 s on 16 vCPUs (AMD EPYC).", "r²SCAN single point with band energies (24 atoms, 20 k-points, bands at 54 k-points): 13 s on 16 vCPUs (AMD EPYC).", "r²SCAN single point with band energies (24 atoms, 20 k-points, bands at 4 k-points): 23 s on 4 vCPUs (AMD EPYC).", "r²SCAN+SOC single point with band energies (24 atoms, 20 k-points, with a search for the band edges): 11 min on 16 vCPUs (AMD EPYC).", "Together these used 3.1 vCPU-hours."]}}